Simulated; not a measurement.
{"formula": "Ca2Co2RhIr2B4", "space_group": "Fmmm", "property": "plasma frequency and Fermi velocity", "method": {"name": "r²SCAN", "program": "The DFT code and BoltzTraP2 26.3.1", "known_error": "In our tests on 28 metals, its plasma frequencies missed the measured ones by 13% in the median and were mostly too high, most of all in the magnets Fe and FeSn, at 1.7 and 2.6 times the measured."}, "notes": ["BoltzTraP2 interpolated the bands from 636 irreducible k-points. The sums over the Fermi surface are at 300 K, without spin–orbit coupling. The plasma frequency is Drude's, unscreened. All electrons are taken to have one mean free path λ, which isn't calculated. Correlations that make electrons heavier are left out.", "The remaining notes are on the crystal's structure and ground state.", "r²SCAN puts the magnetic metals Cr, Fe and Co too low in energy beside many of their compounds, so one that has been made can seem unstable, most of all where that element is among its competing phases."], "structure": {"cell": {"a": 5.35, "b": 9.724, "c": 10.806}, "sites": [["Ca", "8i", 0, 0, 0.3547], ["Co", "8f", 0.25, 0.25, 0.25], ["Rh", "4a", 0, 0, 0], ["Ir", "8e", 0.25, 0.25, 0], ["B", "16m", 0, 0.1649, 0.1375]], "relaxed_in": "r²SCAN", "starting_structure": "a calculated one from the Open Quantum Materials Database"}, "values": {"plasma_frequency_eV": 3.11, "rms_fermi_velocity_1e5_m_per_s": 3.35, "resistivity_times_mean_free_path_1e-16_ohm_m2": 18.5, "lowest_plasma_frequency_eV": 2.94, "highest_plasma_frequency_eV": 3.26, "resistivity_times_mean_free_path_along_best_axis_1e-16_ohm_m2": 16.3, "resistivity_times_mean_free_path_along_worst_axis_1e-16_ohm_m2": 20.9}, "ground_state": {"method": "r²SCAN", "program": "dft", "energy_above_hull_meV_per_atom": 81, "magnetic_order": "none"}, "notes_on_the_results": {"notes": ["The plasma frequency is 3.26 eV along c, 3.13 along b and 2.94 along a, with a root mean square of 3.11. On their own k-mesh, these sums have 0.42 states per eV and atom at the Fermi level.", "The resistivity times λ is 16.3 × 10⁻¹⁶ Ω m² along c, 19.0 along a and 20.9 along b, with a harmonic mean of 18.5."]}, "run_times": {"this_property": ["r²SCAN single point with band energies, 5 runs (11 atoms, 320 k-points): from 10 s (bands at 636 k-points) to 22 s (bands at 264 k-points) on 16 vCPUs, summing to 81 s.", "BoltzTraP2, band interpolation and Boltzmann transport, 3 runs (11 atoms, 5 bands): from 3 s (99 irreducible k-points) to 5 s (636 irreducible k-points) on 4 vCPUs (Intel Xeon), summing to 12 s.", "Together these used 22 vCPU-minutes."]}}